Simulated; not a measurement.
{"formula": "In2Bi", "space_group": "Immm", "property": "electric field gradients and quadrupole couplings", "method": {"name": "r²SCAN+rVV10", "program": "dft", "known_error": "In our tests on 74 crystals, 83 quadrupole couplings of various elements lay typically 10% from the measured ones, and within 25% four times in five, though small ones can be far off."}, "notes": ["The gradients are for atoms at rest. Vzz is the tensor's principal value of largest size. A coupling is the size of eQVzz/h, for the isotope's tabulated quadrupole moment Q (Stone, IAEA, INDC(NDS)-0833, 2021, and for Bi arXiv:2503.19488). The gradients are calculated with harder PAW data than usual, which can change the gradients at elements other than Bi by about a tenth.", "Spin–orbit coupling is left out, which can move the gradients at and beside In and Bi. In our tests it moved some heavy elements' by next to nothing, and Bi's in Bi₂Se₃ by over half."], "caution": "Some of these results are doubtful; see the notes after them.", "structure": {"cell": {"a": 3.18, "b": 4.141, "c": 13.095}, "sites": [["In", "4i", 0, 0, 0.322], ["Bi", "2b", 0, 0.5, 0.5]], "relaxed_in": "r²SCAN+rVV10", "starting_structure": "a calculated one from the Alexandria database"}, "values": {"sites": {"In": {"Vzz_1e21_V_per_m2": 2.15, "asymmetry": 0.21, "isotope": "115In", "quadrupole_coupling_size_MHz": 40.0, "highest_NQR_line_MHz": 6.65}, "Bi": {"Vzz_1e21_V_per_m2": 24.7, "asymmetry": 0.92, "Vzz_axis": "along a (towards a neighbouring Bi)", "isotope": "209Bi", "quadrupole_coupling_size_MHz": 252, "highest_NQR_line_MHz": 39.0}}}, "ground_state": {"method": "r²SCAN+rVV10", "program": "dft", "energy_above_hull_meV_per_atom": 44, "magnetic_order": "none"}, "notes_on_the_results": {"notes": ["By Löwdin's projections, Bi's p orbital along the axis of Vzz holds 0.99 electrons, and the two across it 1.08 each on average. These counts move charge from anions to cations, so they compare only between sites with like neighbours, and to about 0.03 electron. In our tests an imbalance of under 0.2 electron followed the gradient poorly.", "At In, a coarser mesh of k-points may change the gradient by up to a quarter, or by 0.04 × 10²¹ V/m² where it is small.", "Where the asymmetry is near 1, Vzz's sign and axis say little.", "The remaining notes are on the crystal's structure and ground state.", "The crystal's relaxation began in space group P2/c with 6 atoms in the primitive cell, and ended within 0.03 Å of the higher symmetry of space group Immm."]}, "run_times": {"this_property": ["r²SCAN+rVV10 single point with electric field gradients, 2 runs (3 atoms, 800 eV cutoff): 15 s (5,145 k-points) and 66 s (12,960 k-points) on 16 vCPUs.", "r²SCAN+rVV10 single point (3 atoms, 3,087 k-points): 14 s on 4 vCPUs (AMD EPYC).", "Together these used 23 vCPU-minutes."]}}